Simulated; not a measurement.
{"material": "amorphous Si₀.₆Al₀.₄N₁.₂ on Ga₂AsSb", "family": "amorphous insulators on silicon, germanium and other cubic channels", "design": {"channel": "Ga2AsSb", "host": "Si", "guest": "Al", "share": 0.4, "nitrogen": 1}, "what": "one periodic stack of amorphous Si₀.₆Al₀.₄N₁.₂ and Ga₂AsSb(001), with two interfaces", "formula": "Al36Ga48As20N116Sb20Si54", "method": "A stack is periodic, with two abrupt interfaces on Ga₂AsSb(001), and has no native oxide, interlayer, hydrogen or fixed charge. Both of the channel's faces end in Ga. The insulator has just enough extra anions to take the electrons of the faces' cut bonds. The channel is an unstrained, ordered cell of eight atoms, and not a random alloy. The insulator was melted and quenched between the faces by the learned potential PET-MAD, with every mass set to 25 u, under restraints that keep the channel whole, its back bonds free of anions, the anions apart and the film unpolarised. Then r²SCAN relaxed it for up to about eight steps at one k-point, with the channel's inner planes held, and lined up the two sides by the potentials at their atoms. The insulator's edges are medians over 6 cells of the glass alone, which PET-MAD quenched and r²SCAN relaxed. They are from PBE0 with 1/ε∞ of exact exchange, in one snapshot of PET-MAD's zero-point and 300 K vibrations. The channel's edges are HSE06's at r²SCAN's lattice, with the valence edge raised as spin–orbit coupling raises r²SCAN's. The code is our DFT code, but for the channel's lattice and spin–orbit shift and the glass's ε∞, which are VASP's.", "check_against_measurements": {"summary": "This method failed its check, against internal photoemission from one group on 12 channels and photoemission from seven groups on silicon. Between channels, a change in the insulator's conduction edge over the channel's valence edge was 0.68 eV off (root mean square), where 0.5 was allowed and predicting no change gives 0.70. A change of insulator was 0.69 eV off for electrons, against 0.64, and 0.87 for holes, against 0.92. Without silica, both were about twice as far off as predicting no change. Against internal photoemission, the conduction edges of insulators other than silica lay 0.5 eV too low on silicon, on average, and 0.5 eV too high on germanium. Barriers for holes were 0.7 eV too high on average, and Al₂O₃'s and HfO₂'s on silicon 0.9 to 2.3 eV too high. Nine of the alloy channels weren't compared, SiGe among them. The channel's gap, which the barrier for electrons subtracts, is unchecked, as are the density, the permittivity and the bonds.", "properties": {}}, "caveats": ["The potential feels no long-range field, and it sets where the ions near the interface end up, and so the interface's dipole. Melting eight pairs again in r²SCAN moved their mean barriers by up to 0.7 eV, and the standard errors leave that out.", "A stack has a gap if r²SCAN gives it over 0.3 eV at its one k-point. The others are averaged in, and the mean is unsound if they are the majority.", "By our own rule, a cell is partly crystallised if its cations' strongest Bragg peak is over half a perfect crystal's. Glassy ones have 0.15 to 0.4 of it, and some lie between.", "The hybrid's gaps of these glasses can miss those of real films by about 2 eV either way. Silica's is 9.9 eV against a measured 8.9 (Afanas'ev and Stesmans, 2000)."], "this_stack": {"electron_barrier_ev": 1.907, "hole_barrier_ev": 2.014, "r2scan_gap_at_one_k_point_ev": 0.868}, "mean_of_all_stacks": {"electron_barrier_ev": 2.107, "hole_barrier_ev": 1.814, "percent_with_a_gap": 70.0}, "partly_crystallised": false, "strongest_bragg_peak_of_the_cations": 0.149, "mean_atom_of_the_channel_faces": {"bonds_to_insulator_anions": 1.688, "bonds_to_insulator_cations": 0.25, "bonds_along_the_face": 0.0, "share_with_under_four_bonds": 0.5}, "largest_force_left_ev_angstrom": 0.724, "quench_ps": 13.8, "structure_from_learned_potential": {"lattice_angstrom": [[11.814, 0.0, 0.0], [0.0, 11.814, 0.0], [0.0, 0.0, 33.372]], "sites_fractional": [["Ga", 0.9959, 0.9314, 0.4723], ["Ga", 0.2272, 0.2245, 0.4293], ["Ga", 0.9826, 0.5038, 0.4343], ["Ga", 0.2646, 0.7978, 0.4467], ["Ga", 0.4806, 0.9789, 0.4491], ["Ga", 0.7389, 0.2437, 0.4474], ["Ga", 0.5136, 0.5269, 0.4396], ["Ga", 0.7672, 0.8303, 0.4447], ["As", 0.1176, 0.3788, 0.3961], ["Sb", 0.3896, 0.1213, 0.3949], ["As", 0.1123, 0.8769, 0.4015], ["Sb", 0.3788, 0.6512, 0.3976], ["As", 0.6198, 0.3722, 0.4015], ["Sb", 0.8925, 0.1189, 0.4086], ["As", 0.6157, 0.8874, 0.3979], ["Sb", 0.8595, 0.6528, 0.3993], ["Ga", 0.0001, 0.2441, 0.3545], ["Ga", 0.2349, 0.998, 0.3556], ["Ga", 0.0133, 0.7535, 0.3538], ["Ga", 0.2475, 0.5095, 0.3552], ["Ga", 0.5161, 0.2544, 0.3523], ["Ga", 0.7486, 0.0121, 0.3571], ["Ga", 0.5172, 0.7552, 0.3518], ["Ga", 0.738, 0.4996, 0.3561], ["As", 0.125, 0.125, 0.3097], ["Sb", 0.375, 0.375, 0.3097], ["As", 0.125, 0.625, 0.3097], ["Sb", 0.375, 0.875, 0.3097], ["As", 0.625, 0.125, 0.3097], ["Sb", 0.875, 0.375, 0.3097], ["As", 0.625, 0.625, 0.3097], ["Sb", 0.875, 0.875, 0.3097], ["Ga", 0.0087, 0.0, 0.2655], ["Ga", 0.2413, 0.25, 0.2655], ["Ga", 0.0087, 0.5, 0.2655], ["Ga", 0.2413, 0.75, 0.2655], ["Ga", 0.5087, 0.0, 0.2655], ["Ga", 0.7413, 0.25, 0.2655], ["Ga", 0.5087, 0.5, 0.2655], ["Ga", 0.7413, 0.75, 0.2655], ["As", 0.125, 0.375, 0.2213], ["Sb", 0.375, 0.125, 0.2213], ["As", 0.125, 0.875, 0.2213], ["Sb", 0.375, 0.625, 0.2213], ["As", 0.625, 0.375, 0.2213], ["Sb", 0.875, 0.125, 0.2213], ["As", 0.625, 0.875, 0.2213], ["Sb", 0.875, 0.625, 0.2213], ["Ga", 0.0087, 0.25, 0.177], ["Ga", 0.2413, 0.0, 0.177], ["Ga", 0.0087, 0.75, 0.177], ["Ga", 0.2413, 0.5, 0.177], ["Ga", 0.5087, 0.25, 0.177], ["Ga", 0.7413, 0.0, 0.177], ["Ga", 0.5087, 0.75, 0.177], ["Ga", 0.7413, 0.5, 0.177], ["As", 0.125, 0.125, 0.1328], ["Sb", 0.375, 0.375, 0.1328], ["As", 0.125, 0.625, 0.1328], ["Sb", 0.375, 0.875, 0.1328], ["As", 0.625, 0.125, 0.1328], ["Sb", 0.875, 0.375, 0.1328], ["As", 0.625, 0.625, 0.1328], ["Sb", 0.875, 0.875, 0.1328], ["Ga", 0.0177, 0.9959, 0.0844], ["Ga", 0.2428, 0.2473, 0.0921], ["Ga", 0.9929, 0.5186, 0.0881], ["Ga", 0.2403, 0.7493, 0.0848], ["Ga", 0.5079, 0.0075, 0.0915], ["Ga", 0.7424, 0.2467, 0.0893], ["Ga", 0.5135, 0.4984, 0.0885], ["Ga", 0.7505, 0.739, 0.0873], ["As", 0.14, 0.3926, 0.0536], ["Sb", 0.3731, 0.129, 0.0464], ["As", 0.1242, 0.8669, 0.0344], ["Sb", 0.4002, 0.6377, 0.0424], ["As", 0.6356, 0.3766, 0.0449], ["Sb", 0.8876, 0.1391, 0.0417], ["As", 0.6393, 0.8939, 0.0531], ["Sb", 0.8746, 0.6321, 0.0326], ["Ga", 0.0014, 0.3144, 0.0113], ["Ga", 0.2927, 0.9634, 0.0027], ["Ga", 0.0077, 0.7946, 0.9604], ["Ga", 0.2389, 0.5265, 0.0105], ["Ga", 0.5011, 0.2675, 0.0074], ["Ga", 0.7416, 0.0078, 0.0026], ["Ga", 0.5333, 0.7912, 0.0032], ["Ga", 0.7813, 0.4501, 0.9891], ["N", 0.0369, 0.2914, 0.5265], ["N", 0.6455, 0.2529, 0.5977], ["Al", 0.9911, 0.1377, 0.6446], ["Si", 0.0811, 0.0198, 0.8455], ["N", 0.5043, 0.0808, 0.7521], ["Al", 0.735, 0.9948, 0.6667], ["Si", 0.8859, 0.3618, 0.6782], ["N", 0.6228, 0.2238, 0.89], ["N", 0.5744, 0.7377, 0.6745], ["Si", 0.6387, 0.0844, 0.9075], ["Si", 0.901, 0.5116, 0.8146], ["N", 0.916, 0.4294, 0.7229], ["N", 0.7061, 0.2368, 0.7609], ["N", 0.8384, 0.9328, 0.4794], ["N", 0.207, 0.9498, 0.6175], ["N", 0.5029, 0.2311, 0.6779], ["N", 0.5806, 0.8335, 0.854], ["Si", 0.8717, 0.5703, 0.7284], ["Si", 0.1439, 0.5163, 0.589], ["Al", 0.8004, 0.1709, 0.7232], ["N", 0.1557, 0.5698, 0.9667], ["N", 0.3503, 0.8739, 0.8995], ["N", 0.8057, 0.5715, 0.7772], ["N", 0.8101, 0.6627, 0.6164], ["N", 0.6775, 0.3838, 0.8248], ["Al", 0.8857, 0.2929, 0.9307], ["Si", 0.2257, 0.3771, 0.729], ["N", 0.5749, 0.4295, 0.7393], ["Si", 0.3495, 0.1605, 0.5648], ["N", 0.34, 0.4796, 0.9183], ["N", 0.6527, 0.7458, 0.9728], ["Si", 0.7749, 0.9381, 0.7511], ["Si", 0.7558, 0.5613, 0.6479], ["Al", 0.5231, 0.495, 0.5121], ["N", 0.3005, 0.8614, 0.7555], ["N", 0.9096, 0.3627, 0.8005], ["Si", 0.0268, 0.5217, 0.9468], ["N", 0.7702, 0.4294, 0.5514], ["Al", 0.0544, 0.2744, 0.5832], ["N", 0.771, 0.747, 0.8997], ["N", 0.1945, 0.6157, 0.6202], ["N", 0.1959, 0.2542, 0.924], ["N", 0.4805, 0.2699, 0.9526], ["Al", 0.3369, 0.1985, 0.9391], ["Al", 0.6893, 0.5065, 0.8634], ["Al", 0.2496, 0.585, 0.6718], ["Si", 0.3279, 0.3548, 0.8125], ["Al", 0.5912, 0.9198, 0.6013], ["Si", 0.2247, 0.5553, 0.9207], ["Al", 0.292, 0.8901, 0.8111], ["N", 0.6285, 0.6259, 0.8155], ["Si", 0.5352, 0.0143, 0.5382], ["Si", 0.2395, 0.018, 0.4949], ["N", 0.0429, 0.7482, 0.5398], ["Si", 0.7204, 0.841, 0.8638], ["N", 0.2807, 0.2796, 0.5479], ["N", 0.0752, 0.0408, 0.6752], ["N", 0.8634, 0.8932, 0.9571], ["N", 0.5152, 0.0167, 0.908], ["Al", 0.9492, 0.8284, 0.8242], ["N", 0.1295, 0.8414, 0.9272], ["N", 0.2182, 0.681, 0.4868], ["N", 0.3769, 0.1637, 0.6161], ["Al", 0.9723, 0.2426, 0.8359], ["N", 0.336, 0.9382, 0.4683], ["Al", 0.9956, 0.848, 0.5768], ["N", 0.9975, 0.0019, 0.5656], ["Si", 0.2621, 0.9815, 0.73], ["N", 0.0363, 0.5569, 0.8073], ["Si", 0.5673, 0.2889, 0.8456], ["Al", 0.7789, 0.2239, 0.6254], ["Al", 0.3506, 0.7263, 0.8777], ["N", 0.4673, 0.6246, 0.8745], ["N", 0.4128, 0.5248, 0.6857], ["N", 0.2087, 0.6538, 0.7568], ["Al", 0.6452, 0.4945, 0.7818], ["N", 0.0041, 0.2844, 0.6667], ["N", 0.6174, 0.5229, 0.6288], ["Si", 0.6085, 0.3247, 0.9271], ["Si", 0.1266, 0.0384, 0.5822], ["Si", 0.4466, 0.4937, 0.7357], ["Si", 0.2679, 0.5455, 0.5002], ["N", 0.474, 0.146, 0.5384], ["N", 0.5874, 0.0189, 0.6465], ["Al", 0.5429, 0.1597, 0.6271], ["N", 0.7289, 0.2049, 0.505], ["N", 0.1223, 0.0523, 0.8934], ["Si", 0.4505, 0.485, 0.8864], ["Si", 0.8895, 0.6617, 0.89], ["N", 0.2101, 0.66, 0.8801], ["N", 0.3843, 0.7603, 0.8242], ["N", 0.3973, 0.5092, 0.4833], ["N", 0.3163, 0.2158, 0.7959], ["N", 0.4632, 0.6297, 0.7522], ["Al", 0.4676, 0.9413, 0.8618], ["N", 0.8261, 0.1881, 0.8357], ["N", 0.7528, 0.9948, 0.8808], ["Si", 0.2293, 0.7666, 0.7235], ["Al", 0.366, 0.4004, 0.5677], ["Al", 0.6399, 0.4119, 0.5878], ["N", 0.0163, 0.5141, 0.5602], ["N", 0.8002, 0.6687, 0.5308], ["Al", 0.4497, 0.6859, 0.7], ["N", 0.2493, 0.2658, 0.6777], ["N", 0.4273, 0.8917, 0.983], ["N", 0.2016, 0.1607, 0.4805], ["N", 0.9335, 0.5052, 0.4884], ["N", 0.4005, 0.3919, 0.6214], ["Al", 0.5646, 0.6906, 0.6216], ["Si", 0.1498, 0.3513, 0.888], ["N", 0.9788, 0.6664, 0.7296], ["Si", 0.2163, 0.9516, 0.9099], ["N", 0.2992, 0.0403, 0.9459], ["N", 0.4275, 0.6277, 0.6098], ["N", 0.9907, 0.7363, 0.8662], ["Al", 0.838, 0.0059, 0.5837], ["N", 0.1683, 0.8916, 0.8485], ["Al", 0.483, 0.0691, 0.6971], ["N", 0.5511, 0.173, 0.8164], ["Al", 0.6199, 0.3048, 0.7115], ["Si", 0.178, 0.1821, 0.7829], ["N", 0.1274, 0.3088, 0.7584], ["N", 0.7969, 0.7954, 0.8232], ["N", 0.9415, 0.1871, 0.7425], ["Si", 0.6303, 0.1131, 0.7759], ["Si", 0.3011, 0.657, 0.5879], ["N", 0.6346, 0.5326, 0.4785], ["Al", 0.8913, 0.4411, 0.5898], ["Si", 0.7023, 0.749, 0.6977], ["Si", 0.7356, 0.7075, 0.7901], ["N", 0.7213, 0.038, 0.7185], ["Si", 0.4192, 0.9502, 0.9374], ["N", 0.5864, 0.4487, 0.9013], ["N", 0.5228, 0.3925, 0.5505], ["N", 0.0913, 0.1507, 0.8217], ["Al", 0.1369, 0.5369, 0.8484], ["N", 0.7815, 0.8438, 0.6698], ["Si", 0.3783, 0.2766, 0.6516], ["Si", 0.1338, 0.3528, 0.6601], ["N", 0.6242, 0.776, 0.5836], ["Al", 0.7267, 0.027, 0.5049], ["N", 0.009, 0.8218, 0.6326], ["N", 0.7291, 0.0113, 0.7943], ["N", 0.8409, 0.8501, 0.5857], ["N", 0.7641, 0.2737, 0.681], ["Al", 0.5919, 0.2441, 0.5429], ["N", 0.1376, 0.9118, 0.4977], ["N", 0.9182, 0.935, 0.7398], ["N", 0.7648, 0.6115, 0.6961], ["Si", 0.1014, 0.9035, 0.6578], ["N", 0.0445, 0.7919, 0.7845], ["N", 0.9447, 0.6403, 0.9383], ["Al", 0.348, 0.6905, 0.778], ["Si", 0.9807, 0.323, 0.7525], ["Si", 0.8414, 0.0237, 0.9304], ["N", 0.945, 0.9793, 0.8376], ["N", 0.1685, 0.4626, 0.6928], ["N", 0.8392, 0.0794, 0.6336], ["Si", 0.1825, 0.2822, 0.5107], ["N", 0.2695, 0.5374, 0.5547], ["Si", 0.1181, 0.7796, 0.8804], ["N", 0.8964, 0.2738, 0.5893], ["N", 0.3831, 0.0065, 0.8234], ["Si", 0.0368, 0.4344, 0.5155], ["Si", 0.072, 0.6549, 0.772], ["Al", 0.7625, 0.5338, 0.5082], ["N", 0.681, 0.0158, 0.56], ["Si", 0.8675, 0.7917, 0.6343], ["N", 0.2569, 0.0387, 0.55], ["Si", 0.0702, 0.1694, 0.9141], ["Si", 0.7747, 0.2884, 0.8039], ["N", 0.1276, 0.3901, 0.6106], ["N", 0.9588, 0.4005, 0.9661], ["N", 0.0992, 0.4846, 0.9015], ["Si", 0.4644, 0.5093, 0.6387], ["N", 0.8446, 0.5426, 0.862], ["N", 0.4445, 0.3774, 0.8449], ["N", 0.7182, 0.7942, 0.7478], ["Si", 0.1703, 0.7778, 0.5216], ["Si", 0.8168, 0.0457, 0.834], ["Si", 0.7568, 0.7358, 0.5731], ["N", 0.3345, 0.4203, 0.7607], ["N", 0.9362, 0.1358, 0.9349], ["N", 0.1679, 0.0618, 0.7545], ["N", 0.275, 0.7841, 0.5607], ["N", 0.7423, 0.3427, 0.9486], ["Al", 0.2309, 0.1016, 0.6542], ["Al", 0.8312, 0.2839, 0.5392], ["Si", 0.523, 0.7076, 0.838], ["N", 0.2113, 0.3962, 0.8428], ["N", 0.8484, 0.4542, 0.6414], ["N", 0.3065, 0.7262, 0.6851], ["Si", 0.4273, 0.1175, 0.7963], ["Si", 0.3143, 0.9153, 0.5792], ["N", 0.1204, 0.1572, 0.6093], ["Si", 0.9976, 0.8168, 0.7372], ["N", 0.0123, 0.2848, 0.887], ["N", 0.3314, 0.029, 0.6904], ["N", 0.7156, 0.0698, 0.9512], ["Al", 0.9498, 0.6359, 0.5298], ["N", 0.1192, 0.8485, 0.7066], ["Al", 0.0229, 0.0567, 0.73], ["N", 0.1703, 0.4292, 0.4936], ["N", 0.5824, 0.9855, 0.4907], ["N", 0.4552, 0.9413, 0.5739], ["Si", 0.7579, 0.7896, 0.9479]]}, "structure_after_r2scan": {"lattice_angstrom": [[11.814, 0.0, 0.0], [0.0, 11.814, 0.0], [0.0, 0.0, 33.372]], "sites_fractional": [["Ga", 0.9751, 0.9053, 0.4998], ["Ga", 0.2209, 0.2119, 0.4282], ["Ga", 0.9785, 0.4877, 0.4337], ["Ga", 0.2488, 0.782, 0.4426], ["Ga", 0.4712, 0.9589, 0.4458], ["Ga", 0.7254, 0.234, 0.4466], ["Ga", 0.5003, 0.5084, 0.4367], ["Ga", 0.771, 0.8224, 0.4426], ["As", 0.1143, 0.3684, 0.3946], ["Sb", 0.3894, 0.1167, 0.3955], ["As", 0.1113, 0.8811, 0.3979], ["Sb", 0.3771, 0.646, 0.397], ["As", 0.6154, 0.3666, 0.3986], ["Sb", 0.8875, 0.1136, 0.4099], ["As", 0.6172, 0.8806, 0.3964], ["Sb", 0.8681, 0.649, 0.3991], ["Ga", 0.9923, 0.2367, 0.3539], ["Ga", 0.2354, 0.9932, 0.3545], ["Ga", 0.0177, 0.7559, 0.3524], ["Ga", 0.2449, 0.5061, 0.3553], ["Ga", 0.5109, 0.249, 0.3512], ["Ga", 0.7466, 0.0113, 0.3568], ["Ga", 0.5151, 0.7519, 0.3511], ["Ga", 0.7382, 0.4999, 0.3563], ["As", 0.125, 0.125, 0.3097], ["Sb", 0.375, 0.375, 0.3097], ["As", 0.125, 0.625, 0.3097], ["Sb", 0.375, 0.875, 0.3097], ["As", 0.625, 0.125, 0.3097], ["Sb", 0.875, 0.375, 0.3097], ["As", 0.625, 0.625, 0.3097], ["Sb", 0.875, 0.875, 0.3097], ["Ga", 0.0087, 0.0, 0.2655], ["Ga", 0.2413, 0.25, 0.2655], ["Ga", 0.0087, 0.5, 0.2655], ["Ga", 0.2413, 0.75, 0.2655], ["Ga", 0.5087, 0.0, 0.2655], ["Ga", 0.7413, 0.25, 0.2655], ["Ga", 0.5087, 0.5, 0.2655], ["Ga", 0.7413, 0.75, 0.2655], ["As", 0.125, 0.375, 0.2213], ["Sb", 0.375, 0.125, 0.2213], ["As", 0.125, 0.875, 0.2213], ["Sb", 0.375, 0.625, 0.2213], ["As", 0.625, 0.375, 0.2213], ["Sb", 0.875, 0.125, 0.2213], ["As", 0.625, 0.875, 0.2213], ["Sb", 0.875, 0.625, 0.2213], ["Ga", 0.0087, 0.25, 0.177], ["Ga", 0.2413, 0.0, 0.177], ["Ga", 0.0087, 0.75, 0.177], ["Ga", 0.2413, 0.5, 0.177], ["Ga", 0.5087, 0.25, 0.177], ["Ga", 0.7413, 0.0, 0.177], ["Ga", 0.5087, 0.75, 0.177], ["Ga", 0.7413, 0.5, 0.177], ["As", 0.125, 0.125, 0.1328], ["Sb", 0.375, 0.375, 0.1328], ["As", 0.125, 0.625, 0.1328], ["Sb", 0.375, 0.875, 0.1328], ["As", 0.625, 0.125, 0.1328], ["Sb", 0.875, 0.375, 0.1328], ["As", 0.625, 0.625, 0.1328], ["Sb", 0.875, 0.875, 0.1328], ["Ga", 0.0198, 0.992, 0.0855], ["Ga", 0.2428, 0.2455, 0.0922], ["Ga", 0.9936, 0.5179, 0.0874], ["Ga", 0.2396, 0.7479, 0.0859], ["Ga", 0.5079, 0.0065, 0.0912], ["Ga", 0.7438, 0.2436, 0.0885], ["Ga", 0.5122, 0.498, 0.0882], ["Ga", 0.7523, 0.7379, 0.087], ["As", 0.1308, 0.382, 0.0529], ["Sb", 0.3654, 0.1206, 0.0456], ["As", 0.1211, 0.8596, 0.037], ["Sb", 0.3892, 0.6279, 0.0417], ["As", 0.6306, 0.3703, 0.0437], ["Sb", 0.8808, 0.123, 0.0408], ["As", 0.6299, 0.8823, 0.0524], ["Sb", 0.8704, 0.6248, 0.0306], ["Ga", 0.9964, 0.2942, 0.0102], ["Ga", 0.2863, 0.9495, 0.0035], ["Ga", 0.9876, 0.768, 0.9608], ["Ga", 0.2271, 0.5146, 0.0093], ["Ga", 0.4915, 0.26, 0.0068], ["Ga", 0.7303, 0.9934, 0.0021], ["Ga", 0.5228, 0.7746, 0.003], ["Ga", 0.7723, 0.4299, 0.9879], ["N", 0.0279, 0.2617, 0.5255], ["N", 0.632, 0.2235, 0.5923], ["Al", 0.9737, 0.1059, 0.6436], ["Si", 0.0632, 0.9928, 0.8444], ["N", 0.484, 0.057, 0.7504], ["Al", 0.7176, 0.9642, 0.6646], ["Si", 0.8692, 0.3322, 0.6761], ["N", 0.6067, 0.2, 0.889], ["N", 0.5554, 0.709, 0.6728], ["Si", 0.6224, 0.0604, 0.9061], ["Si", 0.8812, 0.4843, 0.8134], ["N", 0.8955, 0.399, 0.7214], ["N", 0.6879, 0.2094, 0.7592], ["N", 0.8273, 0.9215, 0.4816], ["N", 0.1879, 0.9199, 0.6146], ["N", 0.4874, 0.2009, 0.6741], ["N", 0.5604, 0.8082, 0.8523], ["Si", 0.85, 0.5396, 0.727], ["Si", 0.1247, 0.4834, 0.5873], ["Al", 0.7823, 0.142, 0.7216], ["N", 0.1381, 0.5509, 0.9659], ["N", 0.3314, 0.8515, 0.899], ["N", 0.7844, 0.542, 0.776], ["N", 0.7896, 0.633, 0.6148], ["N", 0.658, 0.3567, 0.8234], ["Al", 0.8705, 0.2677, 0.9307], ["Si", 0.1938, 0.3821, 0.7367], ["N", 0.5528, 0.3996, 0.7387], ["Si", 0.3336, 0.1288, 0.5611], ["N", 0.324, 0.4578, 0.9195], ["N", 0.6409, 0.7216, 0.9735], ["Si", 0.7557, 0.9105, 0.7494], ["Si", 0.7371, 0.5306, 0.6464], ["Al", 0.5004, 0.4593, 0.5079], ["N", 0.2784, 0.8337, 0.754], ["N", 0.8895, 0.3354, 0.7993], ["Si", 0.0098, 0.4999, 0.946], ["N", 0.7451, 0.4088, 0.5516], ["Al", 0.0311, 0.2448, 0.5808], ["N", 0.752, 0.7229, 0.8984], ["N", 0.1762, 0.5841, 0.6179], ["N", 0.1788, 0.2303, 0.924], ["N", 0.4683, 0.2492, 0.9522], ["Al", 0.3219, 0.178, 0.9396], ["Al", 0.6706, 0.4813, 0.8618], ["Al", 0.2347, 0.5551, 0.6688], ["Si", 0.3107, 0.3313, 0.8138], ["Al", 0.5711, 0.8893, 0.5989], ["Si", 0.2073, 0.5321, 0.9202], ["Al", 0.2713, 0.8643, 0.8101], ["N", 0.6086, 0.5991, 0.8143], ["Si", 0.5166, 0.9806, 0.5347], ["Si", 0.2272, 0.9929, 0.4904], ["N", 0.0193, 0.7291, 0.5326], ["Si", 0.7004, 0.8148, 0.8623], ["N", 0.2653, 0.2491, 0.5463], ["N", 0.0588, 0.0087, 0.6738], ["N", 0.8468, 0.8703, 0.9551], ["N", 0.4984, 0.9935, 0.9061], ["Al", 0.93, 0.8023, 0.8234], ["N", 0.1094, 0.8173, 0.927], ["N", 0.2016, 0.651, 0.4828], ["N", 0.3709, 0.1319, 0.6108], ["Al", 0.9537, 0.2158, 0.8348], ["N", 0.3265, 0.9173, 0.4647], ["Al", 0.9774, 0.8121, 0.5757], ["N", 0.982, 0.9628, 0.5566], ["Si", 0.2554, 0.9596, 0.7296], ["N", 0.0171, 0.5291, 0.8065], ["Si", 0.5491, 0.2633, 0.845], ["Al", 0.7623, 0.1943, 0.6235], ["Al", 0.3314, 0.703, 0.8768], ["N", 0.448, 0.6008, 0.8739], ["N", 0.3935, 0.4979, 0.6846], ["N", 0.1876, 0.626, 0.7556], ["Al", 0.6256, 0.4666, 0.7806], ["N", 0.9866, 0.2529, 0.6657], ["N", 0.5974, 0.4925, 0.6277], ["Si", 0.5946, 0.3018, 0.9261], ["Si", 0.1095, 0.0066, 0.5776], ["Si", 0.4276, 0.4693, 0.735], ["Si", 0.2505, 0.5158, 0.4965], ["N", 0.4525, 0.1108, 0.5326], ["N", 0.5712, 0.9883, 0.6441], ["Al", 0.5294, 0.1282, 0.6231], ["N", 0.6988, 0.1824, 0.5032], ["N", 0.1084, 0.0275, 0.892], ["Si", 0.4337, 0.4621, 0.8869], ["Si", 0.8697, 0.636, 0.8887], ["N", 0.1917, 0.6363, 0.8798], ["N", 0.3637, 0.7342, 0.8227], ["N", 0.3782, 0.4781, 0.4783], ["N", 0.2986, 0.1936, 0.7957], ["N", 0.4443, 0.6061, 0.7504], ["Al", 0.4489, 0.9176, 0.8604], ["N", 0.8078, 0.161, 0.834], ["N", 0.7334, 0.9691, 0.8795], ["Si", 0.2063, 0.7398, 0.7211], ["Al", 0.3446, 0.3707, 0.5663], ["Al", 0.6155, 0.3852, 0.5854], ["N", 0.9989, 0.4872, 0.5578], ["N", 0.7844, 0.6423, 0.5287], ["Al", 0.4301, 0.6584, 0.6978], ["N", 0.229, 0.2213, 0.6673], ["N", 0.4174, 0.8753, 0.9824], ["N", 0.1903, 0.1361, 0.4776], ["N", 0.9171, 0.476, 0.4862], ["N", 0.3811, 0.3626, 0.6199], ["Al", 0.5464, 0.6595, 0.6202], ["Si", 0.1318, 0.3266, 0.8878], ["N", 0.9558, 0.6359, 0.7293], ["Si", 0.1987, 0.9277, 0.9117], ["N", 0.2834, 0.0186, 0.9458], ["N", 0.4082, 0.5978, 0.6087], ["N", 0.9723, 0.7101, 0.8653], ["Al", 0.8114, 0.9736, 0.5812], ["N", 0.1465, 0.8637, 0.8461], ["Al", 0.4685, 0.0418, 0.6943], ["N", 0.5324, 0.1477, 0.8153], ["Al", 0.5995, 0.2759, 0.7094], ["Si", 0.1613, 0.1584, 0.7819], ["N", 0.1056, 0.2881, 0.759], ["N", 0.7775, 0.7688, 0.8217], ["N", 0.924, 0.1572, 0.7412], ["Si", 0.6108, 0.087, 0.7745], ["Si", 0.2827, 0.625, 0.5854], ["N", 0.6159, 0.5018, 0.4777], ["Al", 0.8718, 0.4157, 0.5876], ["Si", 0.683, 0.7193, 0.6962], ["Si", 0.7159, 0.6804, 0.7888], ["N", 0.7027, 0.0097, 0.7163], ["Si", 0.4034, 0.929, 0.9364], ["N", 0.571, 0.4263, 0.9007], ["N", 0.4986, 0.3619, 0.548], ["N", 0.0727, 0.1235, 0.8199], ["Al", 0.1183, 0.5137, 0.848], ["N", 0.7644, 0.8136, 0.6686], ["Si", 0.36, 0.2409, 0.647], ["Si", 0.1202, 0.3156, 0.6588], ["N", 0.605, 0.7451, 0.582], ["Al", 0.7073, 0.0069, 0.503], ["N", 0.9898, 0.7923, 0.6301], ["N", 0.7104, 0.9853, 0.7925], ["N", 0.8223, 0.8195, 0.584], ["N", 0.7461, 0.2441, 0.6789], ["Al", 0.5614, 0.2155, 0.5379], ["N", 0.1312, 0.8809, 0.493], ["N", 0.899, 0.9076, 0.7381], ["N", 0.744, 0.5813, 0.6947], ["Si", 0.0822, 0.8717, 0.6563], ["N", 0.0219, 0.7645, 0.783], ["N", 0.9236, 0.6141, 0.9369], ["Al", 0.3287, 0.6693, 0.7755], ["Si", 0.9588, 0.2939, 0.7515], ["Si", 0.8253, 0.9991, 0.9291], ["N", 0.9261, 0.9531, 0.837], ["N", 0.1565, 0.4298, 0.6913], ["N", 0.8232, 0.0483, 0.6307], ["Si", 0.1677, 0.2541, 0.509], ["N", 0.2524, 0.5067, 0.5522], ["Si", 0.0987, 0.756, 0.8798], ["N", 0.874, 0.2493, 0.5869], ["N", 0.3632, 0.9812, 0.8217], ["Si", 0.0198, 0.4024, 0.5133], ["Si", 0.0505, 0.6281, 0.7713], ["Al", 0.7414, 0.5082, 0.5073], ["N", 0.6602, 0.9861, 0.5587], ["Si", 0.8472, 0.761, 0.6324], ["N", 0.2388, 0.0087, 0.547], ["Si", 0.0548, 0.1437, 0.9131], ["Si", 0.7553, 0.2609, 0.8025], ["N", 0.1056, 0.359, 0.6094], ["N", 0.9434, 0.3789, 0.966], ["N", 0.0826, 0.46, 0.9015], ["Si", 0.4447, 0.4789, 0.6376], ["N", 0.825, 0.5169, 0.8605], ["N", 0.4266, 0.3513, 0.846], ["N", 0.6993, 0.7659, 0.7462], ["Si", 0.1561, 0.748, 0.5172], ["Si", 0.7978, 0.0187, 0.8326], ["Si", 0.7374, 0.7055, 0.5709], ["N", 0.3139, 0.404, 0.7636], ["N", 0.9211, 0.1104, 0.9342], ["N", 0.156, 0.0395, 0.7521], ["N", 0.2548, 0.7522, 0.5583], ["N", 0.7282, 0.32, 0.9481], ["Al", 0.2104, 0.0673, 0.6519], ["Al", 0.7793, 0.2564, 0.5438], ["Si", 0.5031, 0.6817, 0.8367], ["N", 0.194, 0.3729, 0.843], ["N", 0.8332, 0.4269, 0.64], ["N", 0.2858, 0.6976, 0.6835], ["Si", 0.4083, 0.0936, 0.7954], ["Si", 0.2955, 0.8846, 0.5758], ["N", 0.0891, 0.1208, 0.6048], ["Si", 0.9745, 0.7867, 0.7354], ["N", 0.9958, 0.2588, 0.8859], ["N", 0.3176, 0.9965, 0.6876], ["N", 0.7003, 0.0478, 0.9499], ["Al", 0.933, 0.6062, 0.5255], ["N", 0.0918, 0.8112, 0.7039], ["Al", 0.0078, 0.0269, 0.7287], ["N", 0.1536, 0.4009, 0.491], ["N", 0.5695, 0.9518, 0.4885], ["N", 0.4363, 0.9092, 0.571], ["Si", 0.7422, 0.7659, 0.9467]]}, "definitions": "The barrier for holes is the channel's valence edge less the insulator's, and that for electrons is the insulator's conduction edge less the channel's. By our own rule, the glass's valence edge passes over one filled level for every 20 anions, which in oxides usually puts it 0.2 to 0.7 eV under the highest, and with nitrogen can put it further. Its conduction edge passes over up to as many empty levels that are spread over fewer than ten atoms.", "run_times": ["r²SCAN and HSE06 on the channel's crystal in our DFT code (8 atoms): 91 s on 16 vCPUs (AMD EPYC).", "melt, quench and vibrations of the glass with PET-MAD, 6 runs (132 atoms): 2,128 to 2,859 s each on 4 vCPUs (AMD EPYC).", "r²SCAN relaxation of the glass in our DFT code, 6 runs (132 atoms): 145 to 733 s each on 16 vCPUs (AMD EPYC, Intel Xeon).", "levels of the glass in our DFT code, once with HSE06 and twice with dielectric-dependent PBE0, 6 runs (132 atoms): 149 to 618 s each on 16 vCPUs (AMD EPYC, Intel Xeon).", "melt and quench of the insulator on the channel with PET-MAD, 10 runs (294 atoms): 868 to 2,334 s each on 16 vCPUs (AMD EPYC, Intel Xeon).", "r²SCAN relaxation of the stack in our DFT code, 10 runs (294 atoms): 242 to 517 s each on 16 vCPUs (Intel Xeon)."]}